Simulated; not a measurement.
{"formula": "La3YBi4", "space_group": "Cmmm", "property": "plasma frequency and Fermi velocity", "method": {"name": "r²SCAN+rVV10", "program": "The DFT code and BoltzTraP2 26.3.1", "known_error": "In our tests on 28 metals, its plasma frequencies missed the measured ones by 13% in the median and were mostly too high, most of all in the magnets Fe and FeSn, at 1.7 and 2.6 times the measured."}, "notes": ["BoltzTraP2 interpolated the bands from 16954 irreducible k-points. The sums over the Fermi surface are at 300 K, without spin–orbit coupling. The plasma frequency is Drude's, unscreened. All electrons are taken to have one mean free path λ, which isn't calculated. Correlations that make electrons heavier are left out."], "caution": "Some of these results are doubtful; see the notes after them.", "structure": {"cell": {"a": 9.253, "b": 13.09, "c": 4.631}, "sites": [["La", "2a", 0, 0, 0], ["La", "4f", 0.25, 0.25, 0.5], ["Y", "2b", 0.5, 0, 0], ["Bi", "4h", 0.2583, 0, 0.5], ["Bi", "4i", 0, 0.2542, 0]], "relaxed_in": "r²SCAN+rVV10", "starting_structure": "a calculated one from the Alexandria database"}, "values": {"plasma_frequency_eV": 1.21, "rms_fermi_velocity_1e5_m_per_s": 4.58, "resistivity_times_mean_free_path_1e-16_ohm_m2": 161, "lowest_plasma_frequency_eV": 1.15, "highest_plasma_frequency_eV": 1.3, "resistivity_times_mean_free_path_along_best_axis_1e-16_ohm_m2": 142, "resistivity_times_mean_free_path_along_worst_axis_1e-16_ohm_m2": 174}, "ground_state": {"method": "r²SCAN+rVV10", "program": "dft", "energy_above_hull_meV_per_atom": 11, "magnetic_order": "none"}, "notes_on_the_results": {"notes": ["The plasma frequency is 1.30 eV along b, 1.16 along c and 1.15 along a, with a root mean square of 1.21. On their own k-mesh, these sums have 0.093 states per eV and atom at the Fermi level.", "The resistivity times λ is 142 × 10⁻¹⁶ Ω m² along b, 171 along c and 174 along a, with a harmonic mean of 161.", "In this method it has few carriers, whose number rests on a slight overlap of the bands, so these figures are only rough.", "The remaining notes are on the crystal's structure and ground state.", "Spin–orbit coupling takes the ground state's density of states at the Fermi level from 0.09 to 0.14 per eV per atom."]}, "run_times": {"this_property": ["r²SCAN+rVV10 single point with band energies, 21 runs (8 atoms, 144 k-points): from 8 s (bands at 54 k-points) to 85 s (bands at 2,422 k-points) on 16 vCPUs (AMD EPYC), summing to 16 min.", "BoltzTraP2, band interpolation and Boltzmann transport, 5 runs (8 atoms, 5 bands): from 2 s (54 irreducible k-points) to 29 s (2,289 irreducible k-points) on 4 vCPUs (AMD EPYC), summing to 43 s.", "BoltzTraP2, band interpolation and Boltzmann transport, 2 runs (8 atoms, 5 bands): 2.9 min (6,105 irreducible k-points) and 15 min (16,954 irreducible k-points) on 32 vCPUs.", "Together these used 14 vCPU-hours."]}}